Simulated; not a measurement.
{"formula": "Ba8Ca2Mg", "space_group": "C2/m", "property": "surface energy and work function", "of": {"face": "(1 1 2)", "termination": "Ba, with Ba3Ca at 0.24 Å beneath it as cut"}, "method": {"name": "r²SCAN on a slab", "program": "dft"}, "notes": ["The slab is bare and stoichiometric. A learned potential (PET-OMat) chose its cut and starting positions, from which r²SCAN relaxed it."], "caution": "Some of these results are doubtful; see the notes after them.", "structure": {"cell": {"a": 23.314, "b": 6.865, "c": 7.872, "beta": 87.55}, "sites": [["Ba", "4i", 0.0819, 0, 0.3982], ["Ba", "4i", 0.1605, 0, 0.8952], ["Ba", "4i", 0.2622, 0, 0.3373], ["Ba", "4i", 0.4597, 0, 0.2421], ["Ca", "4i", 0.3475, 0, 0.8061], ["Mg", "2a", 0, 0, 0]], "relaxed_in": "r²SCAN", "starting_structure": "a calculated one from the Alexandria database", "slab": {"atoms": 44, "thickness_A": 13.6, "surface_cell": {"a": 12.15, "b": 15.83, "gamma": 105.4}}}, "values": {"surface_energy_J_per_m2": null, "work_function_eV": null}, "ground_state": {"method": "r²SCAN", "program": "dft", "energy_above_hull_meV_per_atom": 31, "magnetic_order": "ferromagnetic", "kind_of_order_is_decided_in_this_method": false}, "notes_on_the_results": {"notes": ["More than 3.5 Å below the face, neighbouring atoms move 1.0 Å against each other as the slab relaxes, so it may no longer be a piece of this crystal. So its figures are unreliable, and none is given as a value.", "The cut breaks 10.2 Ba–Ba (4.18 to 4.90 Å), 6.5 Ba–Ca (4.11 to 4.55 Å) and 2.2 Ba–Mg (3.74 to 4.02 Å) bonds per nm², for the two new faces together.", "The remaining notes are on the crystal's structure and ground state.", "The crystal's relaxation moved far from the starting structure.", "Another structure of this formula, one from Alexandria in space group C2/m too but with its atoms arranged differently, lies 8 meV per atom below the crystal.", "The magnetic order is undecided, since a rougher run with opposed spins, which are slight within the atomic spheres, ended near or below parallel spins and wasn't followed up. DFT often gives a metal weak moments that the real one lacks, so this one's may not be real."], "on_the_method": {"known_error": "None applies, since it gives no value."}}, "run_times": {"this_property": ["The learned potential PET-OMat, first guess at the structure, which DFT may not use (11 atoms): 9 s on 4 vCPUs (AMD EPYC).", "The learned potential PET-OMat, screening and relaxations of candidate slabs, 3 runs (at most 96 atoms): from 73 s (1 face) to 6.9 min (19 faces) on 16 vCPUs (AMD EPYC), summing to 9.8 min.", "r²SCAN relaxation in a fixed cell, 4 runs (44 atoms, spin-polarised, cell with vacuum): from 10 min (10 k-points, 5 steps) to 50 min (9 k-points, 13 steps) on 16 vCPUs (Intel Xeon), summing to 1.8 h.", "r²SCAN single point, 7 runs (spin-polarised): from 7.0 min (11 atoms, 399 k-points) to 22 min (44 atoms, 24 k-points, cell with vacuum) on 16 vCPUs (Intel Xeon), summing to 92 min.", "Together these used 56 vCPU-hours.", "These runs were for 3 cuts of its faces together."]}}